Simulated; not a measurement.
{"formula": "BiAsSe3", "space_group": "R3m", "property": "a calculation that gave no result", "of": {"calculation": "a switching path"}, "method": {"name": "a switching path, for the crystal as relaxed in r²SCAN+rVV10", "program": "The DFT code for the ground state"}, "notes": ["The remaining notes are on the crystal's structure and ground state.", "The ground state's two gaps alone don't show whether spin–orbit coupling has inverted the bands.", "Without spin–orbit coupling, the gap in r²SCAN+rVV10 of a compound of Pb, Bi or Po can be far wider than the real one, as it is in PbTe and Bi₂Te₃.", "With spin–orbit coupling a gap in r²SCAN+rVV10 is usually too narrow, unless the bands are inverted, so it needn't be nearer the real one than the gap without."], "structure": {"cell": {"a": 3.954, "c": 28.77}, "sites": [["Bi", "3a", 0, 0, 0], ["As", "3a", 0, 0, 0.2044], ["Se", "3a", 0, 0, 0.3912], ["Se", "3a", 0, 0, 0.5966], ["Se", "3a", 0, 0, 0.8237]], "relaxed_in": "r²SCAN+rVV10", "starting_structure": "a calculated one, made by putting other elements into a structure from the Materials Project or the Crystallography Open Database and relaxing it with the learned potential PET-OMat"}, "ground_state": {"method": "r²SCAN+rVV10", "program": "dft", "energy_above_hull_meV_per_atom": 53, "magnetic_order": "none"}, "notes_on_the_results": {"notes": ["The polarisation would be the change from a reference, a non-polar structure halfway to the reversed crystal, and each one that DFT was given couldn't be relaxed, or changed too far as it relaxed. The search found only far references, which take a large shear, or a shift of over 1.2 Å for some atom or 0.56 Å as a root mean square. A real crystal may well not switch by so long a route. Of three far references that were found, DFT was given only the nearest two."]}, "run_times": {"this_calculation": ["The learned potential PET-OMat, screening of polarisation-switching paths (5 atoms, 3 paths): 19 s on 4 vCPUs (AMD EPYC).", "r²SCAN+rVV10 relaxation, 6 runs (5 atoms): from 9 s (294 k-points, 5 steps) to 40 s (192 k-points, 20 steps) on 16 vCPUs (AMD EPYC), summing to 2.6 min.", "Together these used 43 vCPU-minutes."]}}